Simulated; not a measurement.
{"formula": "Cs2TlMg2Br7", "space_group": "I4/mmm", "property": "relaxed structure and formation energy", "method": {"name": "r²SCAN+rVV10", "program": "our DFT code"}, "notes": ["A learned potential took the relaxation's first steps, and DFT finished it. No distortion of lower symmetry was looked for, except any that an order of spins or orbitals brings, so the crystal may be unstable against one.", "The values with spin–orbit coupling rest on a further run, with no atom moved. All the others leave it out. In our tests on six compounds, our DFT code and VASP differed by 0.01 eV per atom on average in the coupling's effect on the formation energy.", "The hull is built from a list of measured and predicted phases of these elements, in the same method. Most of those were relaxed by a learned potential and then loosely by DFT, which in a few left the potential's cell as it was.", "Without spin–orbit coupling, which lowers free atoms of Tl, Pb, Bi and Po, the cohesive energy is too high.", "A label such as Br1 counts that element's sites, in the structure's order.", "The formation energy is relative to bcc Cs, hcp Tl, hcp Mg and solid Br₂.", "Our list of phases has no other structure of this formula, so none was compared.", "Without spin–orbit coupling, the gap in r²SCAN+rVV10 of a halide of Tl or Pb is typically about 10% too narrow."], "values": {"formation_energy_eV_per_atom": -1.702, "energy_above_hull_meV_per_atom": 46, "cohesive_energy_eV_per_atom": 3.2, "band_gap_eV": 4.06, "gap_is_direct": false, "least_direct_gap_eV": 4.55, "density_g_per_cm3": 4.56, "volume_Å3_per_atom": 32.73, "magnetic_order": "none", "formation_energy_with_spin_orbit_eV_per_atom": -1.683, "band_gap_with_spin_orbit_eV": 4.02, "least_direct_gap_with_spin_orbit_eV": 4.05, "dimensions_of_bonding": 3, "is_polar": false, "nearest_neighbours_Å": {"Mg–Br": 2.63, "Cs–Br": 3.6, "Tl–Br": 3.66}, "neighbours": {"Cs": "9 Br (1 at 3.60, 4 at 3.67 and 4 at 3.76 Å)", "Tl": "12 Br (8 at 3.66 and 4 at 3.75 Å) [TlBr₁₂ cuboctahedron]", "Mg": "6 Br (1 at 2.63, 4 at 2.66 and 1 at 2.67 Å) [MgBr₆ octahedron, angles 87 to 93°]", "Br1": "2 Mg at 2.67 Å (180° apart) and 4 Tl at 3.75 Å", "Br2": "1 Mg at 2.63 Å and 5 Cs (1 at 3.60 and 4 at 3.76 Å)", "Br3": "2 Mg at 2.66 Å (174° apart), 2 Tl at 3.66 Å and 2 Cs at 3.67 Å"}, "lowest_mixture_of_other_formulas": [{"formula": "CsMgBr3", "space_group": "P6_3/mmc", "share_of_atoms": 0.833, "formation_energy_eV_per_atom": -1.908, "structure_is_from": "the Materials Project"}, {"formula": "TlBr", "space_group": "Pm-3m", "share_of_atoms": 0.167, "formation_energy_eV_per_atom": -0.954, "structure_is_from": "the Materials Project"}], "energy_above_that_mixture_meV_per_atom": 46}, "structure": {"cell": {"a": 5.307, "c": 27.894}, "sites": [["Cs", "4e", 0, 0, 0.181], ["Tl", "2a", 0, 0, 0], ["Mg", "4e", 0, 0, 0.4044], ["Br", "2b", 0, 0, 0.5], ["Br", "4e", 0, 0, 0.31], ["Br", "8g", 0, 0.5, 0.0902]], "relaxed_in": "r²SCAN+rVV10", "before_relaxation": {"source": "a calculated one from the Alexandria database", "space_group": "I4/mmm", "cell": {"a": 5.424, "c": 28.416}, "sites": [["Cs", "4e", 0, 0, 0.1805], ["Tl", "2a", 0, 0, 0], ["Mg", "4e", 0, 0, 0.4049], ["Br", "2b", 0, 0, 0.5], ["Br", "4e", 0, 0, 0.3116], ["Br", "8g", 0, 0.5, 0.0904]]}}, "notes_on_the_results": {"notes": ["Through its 12 Br, Tl shares faces with 4 Tl and 8 Mg, and corners with 4 Tl. Through its 6 Br, Mg shares faces with 4 Tl, and corners with 5 Mg (Mg–Br–Mg 174 to 180°). That count leaves out Cs.", "No moments survive from a start with parallel spins.", "The band gap is indirect, from the zone-boundary point k = (0.5, 0, 0.5) to Γ. The least direct gap lies at Γ. Here k is in the reciprocal axes of the conventional cell."], "on_the_method": {"known_error": "On compounds with a large volume per atom in our tests, it missed measured formation enthalpies by 0.06 eV per atom and volumes by 1.7% on average. Its competing phases and elements may have used any of our builds. Put on one zero, their energies agreed within 0.13 meV per atom in nine of ten, but about one magnetic run in fifty ended in another state."}}, "run_times": {"relaxation_and_ground_state": ["The learned potential PET-MAD, first guess at the structure, which DFT may not use (12 atoms): 12 s on 4 vCPUs (AMD EPYC).", "Our DFT code, r²SCAN+rVV10 single point, 2 runs (12 atoms, 25 k-points): 8 s and 20 s (spin-polarised) on 4 vCPUs (Intel Xeon).", "Our DFT code, r²SCAN+rVV10 relaxation (12 atoms, 25 k-points, 6 steps): 16 s on 4 vCPUs (Intel Xeon).", "Our DFT code, r²SCAN+rVV10 relaxation (12 atoms, 100 k-points, 2 steps): 7 s on 16 vCPUs (Intel Xeon).", "Our DFT code, r²SCAN+rVV10 single point with band energies (12 atoms, 25 k-points, bands at 30 k-points): 8 s on 16 vCPUs (Intel Xeon).", "Our DFT code, r²SCAN+rVV10 single point with band energies (12 atoms, 25 k-points, bands at 15 k-points): 14 s on 4 vCPUs (Intel Xeon).", "Our DFT code, r²SCAN+rVV10+SOC single point with band energies (12 atoms, 25 k-points, bands at 8 k-points): 7 s on 16 vCPUs (Intel Xeon).", "Together these used 11 vCPU-minutes."]}}